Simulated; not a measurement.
{"formula": "CuBSeS", "space_group": "Cc", "property": "point defect", "of": {"defect": "F on S's site"}, "method": {"name": "r²SCAN supercell at one k-point, searched from several starting structures in PBEsol, corrected for its size, and set against HSE06's band edges", "program": "VASP 6.6.1, with our DFT code for the band edges and the permittivity, and pydefect 0.10.1 for the correction"}, "notes": ["Charges from +1 to −3 were calculated, in a supercell of 64 atoms whose images lie 10.3 Å apart. There, at one mean-value k-point, away from Γ, VASP relaxed 19 defect structures with PBEsol, and then, with r²SCAN, the best at each charge that the defect held. A relaxation stops, often at its first step in the second functional, once it is predicted to gain under 4 meV more in the first or 8 meV in the second, and that gain is counted. One that runs out of steps may have up to 50 meV left. The size correction (after Kumagai and Oba) uses a static permittivity of 9.3 to 9.8 by axis.", "F₂ is taken as no richer than at 1000 K and 1 bar, and all else is at 0 K.", "Only the nearest neighbours are listed, so longer bonds may be left out.", "The remaining notes are on the crystal's structure and ground state.", "r²SCAN puts Cu's and Ag's filled d levels too high, so such a compound's gap is typically 0.6 to 1.1 eV too narrow, and can close."], "caution": "Some of these results are doubtful; see the notes after them.", "values": {"host_band_gap_eV": 2.37, "stable_charges": [1, -1], "further_charges_may_be_stable": true, "transition_levels": [{"charges": "+1/-1", "above_valence_band_eV": 1.43, "below_conduction_band_eV": 0.95}], "formation_energy_with_fermi_level_at_valence_band_top_eV": {"+1": 1.2, "0": 2.77, "-1": 4.05}, "formation_energy_with_fermi_level_in_mid_gap_eV": 2.39, "growth_for_these_energies": {"favours_the_defect": "most", "chemical_potentials_from_elements_at_0_K_eV": {"F": -3.9, "S": -0.66}, "in_equilibrium_with": ["the phases into which the crystal would decompose, in its place", "solid BS from our own calculations", "solid CuBS₂ from the Materials Project", "solid BF₃ from the Materials Project", "solid CuB₄S₂ from our own calculations"]}, "capture_of_a_carrier": {"charge_before": -1, "captures": "hole", "zero_phonon_line_eV": 1.28, "relaxation_energy_eV": 0.47, "mean_phonon_energy_meV": null, "huang_rhys_factor": null, "classical_barrier_to_nonradiative_capture_eV": null, "emission_peak_if_radiative_eV": 0.81, "emission_width_at_300_K_eV": 0.38}}, "structure": {"cell": {"a": 7.272, "b": 7.272, "c": 5.846, "beta": 127.08}, "sites": [["Cu", "4a", 0, 0.137, 0], ["B", "4a", 0.0228, 0.385, 0.5011], ["Se", "4a", 0.165, 0.1479, 0.7502], ["S", "4a", 0.1161, 0.4019, 0.2516]], "relaxed_in": "r²SCAN", "starting_structure": "a calculated one from the Open Quantum Materials Database"}, "ground_state": {"method": "r²SCAN", "program": "our DFT code", "energy_above_hull_meV_per_atom": 35, "magnetic_order": "none"}, "notes_on_the_results": {"notes": ["Aligned by the mean electrostatic potential, HSE06's valence-band top lies 0.62 eV below r²SCAN's, and its conduction-band bottom 0.09 eV above r²SCAN's, whose gap is 1.66 eV with the supercell's settings. Unless it is said below, a deep level stays put while those edges move, so its depth changes by that edge's shift.", "The level (+1/−1) takes more than one electron at once (negative U), and there the charge 0 lies 0.14 eV higher.", "At a charge of +1, it has 1 B at 1.37 Å, where S had 2 B at 1.95 Å and 2 Cu at 2.26 Å (of which 2 Cu are now 2.90 to 2.98 Å away and 1 B is now 3.15 Å away), and lies 0.6 Å off the site, and one B atom has moved 0.9 Å away from the defect's site. At a charge of −1, it has 1 B at 1.38 Å and 2 Cu at 2.34 to 2.39 Å, where S had 2 B at 1.95 Å and 2 Cu at 2.26 Å (of which 1 B is now 2.80 Å away), and lies 0.9 Å off the site, and 2 Cu atoms have moved 1.3 Å off their sites. At a charge of −2, with one unpaired electron and 47% of the atoms' spin on one B and one Cu, it has 1 B at 1.38 Å and 1 Cu at 2.20 Å, where S had 2 B at 1.95 Å and 2 Cu at 2.26 Å (of which 1 Cu is now 2.76 Å away and 1 B is now 2.72 Å away), and lies 0.9 Å off the site, and one Cu atom has moved 1.5 Å off its site.", "At a charge of −3 it or the atoms near it can rearrange, but the best such structure that was found misses being stable by 0.68 eV where it comes nearest: it has 1 B at 1.35 Å, where S had 2 B at 1.95 Å and 2 Cu at 2.26 Å (of which 2 Cu are now 2.56 to 2.68 Å away and 1 B is now 2.45 Å away), and lies 0.9 Å off the site, and one B atom has moved 1.5 Å off its site.", "These energies put the crystal 35 meV per atom above its competing phases of other formulas, so it is taken as level with them, which narrows the chemical potentials' range or fixes them.", "At a charge of −1 the defect can capture a hole from the valence-band top, which frees 1.28 eV. The atoms then rearrange, by 19.3 amu^½ Å in mass-weighted distance, and give 0.47 eV to phonons, so the emission peaks at 0.81 eV. Of that relaxation, 0.02 eV is the correction for the cell's size, mostly for the ions' polarisation beyond it. The motion and its forces are only those within the cell. An atom moves by 1.5 Å or more, so that distance is too long if a like site lies nearer. By the forces that set off that motion, the phonons' mean energy is 23 meV, and so the Huang–Rhys factor is 21. That makes the band 0.24 eV wide at half its height in the cold, and 0.38 eV at 300 K. The two states' parabolas cross 0.35 eV up, which is the classical barrier to capture without light. Any error in HSE06's gap passes into these energies. This capture is at the level (0/−1), 1.28 eV above the valence-band top and 1.09 eV below the conduction-band bottom. That isn't among the levels above, since the state at a charge of 0 misses being stable by 0.14 eV where it comes nearest. In that state, with one unpaired electron and 58% of the atoms' spin on one B and one Cu, it has 1 B at 1.38 Å, where S had 2 B at 1.95 Å and 2 Cu at 2.26 Å (of which 2 Cu are now 2.91 to 2.96 Å away and 1 B is now 3.31 Å away), and lies 0.6 Å off the site, and one B atom has moved 1.0 Å away from the defect's site. One pair of parabolas doesn't describe so long a move, so the phonons' energy, the Huang–Rhys factor and the barrier can't be trusted. In our tests in GaN, this method's emission peaks were 0.15 to 0.9 eV too low.", "These further numbers aren't settled. At a charge of 0 the search for a trapped electron found one that is bound by 0.97 eV, but only 23% of it lies on its leading atom. The distortion that traps the electron costs 0.24 eV, so that its light would peak at 1.16 eV.", "At a charge of −2 the last electron lies on the host, is repelled by the defect, and is bound by less than the conduction-band bottom moves from r²SCAN to HSE06, so that charge isn't counted. Whether a charge more negative than −1 is stable isn't known, since that turns on an energy that this method can't give.", "These numbers aren't settled, and are only for information. With the Fermi level at the valence-band top, the formation energy came out at 6.41 eV at a charge of −2 and 9.47 eV at −3. Counted from the valence-band top, the runs put the level (−1/−2) at 2.36 eV."], "on_the_method": {"known_error": "Twenty donors' levels were 0.15 eV from measured ones on average, but the seven deeper than 0.1 eV were 0.4 off and the worst 1.4; formation energies were 0.5 eV off for Schottky and Frenkel pairs, nearly all in halides, and a like calculation of neutral oxygen vacancies was 0.8 eV off."}}, "run_times": {"this_property": ["Our DFT code, r²SCAN single point (8 atoms, 75 k-points): 12 s on 4 vCPUs (AMD EPYC).", "Our DFT code, HSE06 single point with band energies (8 atoms, 75 k-points, bands at 2 k-points): 49 s on 16 vCPUs (AMD EPYC).", "Our DFT code, r²SCAN single point with band energies (8 atoms, 150 k-points, bands at 4 k-points): 15 s on 4 vCPUs (AMD EPYC).", "Our DFT code, r²SCAN DFPT Γ-point phonons, permittivity and Born charges with their ground state (8 atoms, 120 k-points, further k-points of its own for the field's response): 44 s on 16 vCPUs (AMD EPYC).", "pydefect, finite-size charge corrections, 24 runs: 1 to 3 s each on 4 vCPUs, summing to 49 s.", "Its runs, timed or not, include those on the perfect crystal, and any on an element, but not those behind its hull of competing phases."]}}